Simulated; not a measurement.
{"formula": "DyAu3Al7", "space_group": "R-3c", "property": "surface energy and work function", "of": {"face": "(0 0 0 1)", "termination": "half a plane of Dy, with 3 Al at 0.62 Å beneath it as cut"}, "method": {"name": "r²SCAN on a slab", "program": "our DFT code", "known_error": "In our r²SCAN tests, work functions were 0.2 eV too low on average and up to 0.7 (37 faces of 16 crystals), and five elements' mean surface energies within 21% of measurement; compounds' are untested."}, "notes": ["The surface stress is rough: in our test on one face of a metal, it went from 0.8 to 1.9 N/m with the mesh and the thickness.", "The cut leaves half of one plane on each side, and a face that ends in a whole plane can have very different values.", "The cut breaks 16.0 Al–Al (2.86 to 2.87 Å), 10.7 Au–Al (2.57 Å), 10.7 Dy–Al (3.29 to 3.36 Å) and 5.3 Dy–Au (3.23 Å) bonds per nm², for the two new faces together.", "The slab is bare and stoichiometric. A learned potential (PET-OMat) chose its cut and starting positions, from which r²SCAN relaxed it. A reconstruction may have been missed, and no other thickness was tried.", "The values leave out spin–orbit coupling.", "The remaining notes are on the crystal's structure and ground state.", "Dy is calculated as trivalent, with its 4f electrons held in the core, so their moment and levels are left out. Its PAW file is pslibrary's, regenerated with an added f projector that was set by agreement with VASP.", "The ground state's values with spin–orbit coupling are our DFT code's without it, plus the changes that VASP finds in r²SCAN, since our DFT code can't add it with our PAW files that hold 4f electrons in the core."], "structure": {"cell": {"a": 8.048, "c": 20.946}, "sites": [["Dy", "6b", 0, 0, 0], ["Au", "18e", 0.3251, 0, 0.25], ["Al", "6a", 0, 0, 0.25], ["Al", "36f", 0.01, 0.205, 0.1371]], "relaxed_in": "r²SCAN", "starting_structure": "a measured one from the Crystallography Open Database", "slab": {"atoms": 88, "thickness_A": 14.0, "surface_cell": {"a": 8.05, "b": 13.94, "gamma": 90.0}}}, "values": {"surface_energy_J_per_m2": 1.64, "work_function_eV": 3.98, "tensile_surface_stress_averaged_over_directions_N_per_m": 1.2, "outer_atoms_move_out_from_slab_middle_A": {"Dy": -0.21}}, "ground_state": {"method": "r²SCAN", "program": "our DFT code", "energy_above_hull_meV_per_atom": 0, "magnetic_order_without_4f_moments": "none"}, "notes_on_the_results": {"notes": ["Another cut of this face gives 1.64 J/m², as the mean of its two sides."]}, "run_times": {"this_property": ["The learned potential PET-OMat, first guess at the structure, which DFT may not use (22 atoms): 11 s on 4 vCPUs (AMD EPYC).", "The learned potential PET-OMat, screening and relaxations of candidate slabs, 4 runs (at most 112 atoms): from 1.7 min (1 face) to 4.5 min (14 faces) on 16 vCPUs, summing to 10 min.", "Our DFT code, r²SCAN relaxation in a fixed cell, 6 runs (cell with vacuum): from 64 s (44 atoms, 25 k-points, 9 steps) to 8.2 min (88 atoms, 15 k-points, 8 steps) on 16 vCPUs, summing to 17 min.", "Our DFT code, r²SCAN single point, 11 runs: from 30 s (44 atoms, 49 k-points, cell with vacuum) to 4.9 min (88 atoms, 28 k-points, cell with vacuum) on 16 vCPUs, summing to 23 min.", "Together these used 13 vCPU-hours.", "These runs were for 6 cuts of its faces together."]}}